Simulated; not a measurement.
{"series": "Capture at the levels of N_C–v_Si in 4H-SiC", "what_changes": "the charge", "about": "These values are gathered from the members' own records, and the series may have further members that aren't given here. A pair of members is compared in the methods that have both. The methods disagree on it if two put it in opposite orders, each by more than any stated margin, and it's otherwise too close to tell if one is within that margin. Signs are counted likewise. A percentage is null where the mean size is within the margin. Agreement between methods doesn't show that they're right.", "quantities": [{"quantity": "the level above the valence band, in eV", "methods_and_checks": ["DFT, in supercells of 120 to 224 sites, with the screened hybrid HSE06, r²SCAN with 1/ε∞ of exact exchange (DD-r²SCAN), the middle-range hybrid HISS and plain r²SCAN. Each has its own band edges and its own curves, along the line between the two charges' minima. A small v is a vacancy. HSE06's levels passed their lab check, missing 55 measured ones, mostly in Si, Ge and GaN, by 0.13 eV on average (10% of the gap), while HISS's and r²SCAN's failed it. HSE06's differences within a host missed by 0.14 eV, nearly their own mean size, its only three in oxides were about 0.4 eV too shallow, and no gate oxide or silicon nitride was checked."], "members": [{"member": "(0/-1)", "note": "It lies on the hexagonal site of C and the quasi-cubic site of Si. Its own record has further notes.", "HSE06": 1.45, "DD-r²SCAN": 1.66, "HISS": 1.93, "r²SCAN": 1.03}, {"member": "(-1/-2)", "note": "It lies on the hexagonal site of C and the quasi-cubic site of Si. Its own record has further notes.", "HSE06": 2.3, "DD-r²SCAN": 2.47, "HISS": 2.64, "r²SCAN": 1.95}, {"member": "(-2/-3)", "note": "It lies on the hexagonal site of C and the quasi-cubic site of Si.", "HSE06": 2.69, "DD-r²SCAN": 2.87, "HISS": 3.07, "r²SCAN": 2.34}], "agreement": {"margin": 0.03, "all methods": {"on_each_member's_sign": {"agree": 3, "disagree": 0}, "on_each_pair's_order": {"agree": 3, "disagree": 0}}, "DD-r²SCAN against HSE06": {"on_each_member's_sign": {"agree": 3, "disagree": 0}, "on_each_pair's_order": {"agree": 3, "disagree": 0}, "mean_difference": 0.187, "mean_absolute_difference_as_percent_of_the_mean_size": 8.7, "mean_absolute_difference_in_changes_between_members_as_percent_of_their_mean_size": 3.2}, "HISS against HSE06": {"on_each_member's_sign": {"agree": 3, "disagree": 0}, "on_each_pair's_order": {"agree": 3, "disagree": 0}, "mean_difference": 0.4, "mean_absolute_difference_as_percent_of_the_mean_size": 18.6, "mean_absolute_difference_in_changes_between_members_as_percent_of_their_mean_size": 11.3}, "r²SCAN against HSE06": {"on_each_member's_sign": {"agree": 3, "disagree": 0}, "on_each_pair's_order": {"agree": 3, "disagree": 0}, "mean_difference": -0.373, "mean_absolute_difference_as_percent_of_the_mean_size": 17.4, "mean_absolute_difference_in_changes_between_members_as_percent_of_their_mean_size": 5.6}}}, {"quantity": "the mean of the two charges' relaxation energies, in eV", "methods_and_checks": ["DFT, in supercells of 120 to 224 sites, with the screened hybrid HSE06, r²SCAN with 1/ε∞ of exact exchange (DD-r²SCAN), the middle-range hybrid HISS and plain r²SCAN. Each has its own band edges and its own curves, along the line between the two charges' minima. A small v is a vacancy. These missed their lab check: 20 in HSE06, mostly in GaN, were too large by 0.17 eV on average (53% of their mean), as an offset and not a factor, though changes within a host were good to 28%."], "members": [{"member": "(0/-1)", "note": "It lies on the hexagonal site of C and the quasi-cubic site of Si. Its own record has further notes. In HISS N_C–v_Si(-1) changes its electronic state on the way to the conduction band, probably as its remaining hole hops to the carrier's atom.", "HSE06": 0.27, "DD-r²SCAN": 0.29, "HISS": 0.36, "r²SCAN": 0.24}, {"member": "(-1/-2)", "note": "It lies on the hexagonal site of C and the quasi-cubic site of Si. Its own record has further notes.", "HSE06": 0.33, "DD-r²SCAN": 0.35, "HISS": 0.42, "r²SCAN": 0.28}, {"member": "(-2/-3)", "note": "It lies on the hexagonal site of C and the quasi-cubic site of Si.", "HSE06": 0.38, "HISS": 0.47, "r²SCAN": 0.33}]}, {"quantity": "the classical barrier to capturing an electron, in eV, where the level is in the gap and the curves give one under 2.5", "methods_and_checks": ["DFT, in supercells of 120 to 224 sites, with the screened hybrid HSE06, r²SCAN with 1/ε∞ of exact exchange (DD-r²SCAN), the middle-range hybrid HISS and plain r²SCAN. Each has its own band edges and its own curves, along the line between the two charges' minima. A small v is a vacancy. These missed their lab check: half of 16 in HSE06 were 0.12 to 2.3 eV where the measured activation energy is under 0.09, so a high one doesn't show that the real capture is slow."], "members": [{"member": "(0/-1)", "note": "It lies on the hexagonal site of C and the quasi-cubic site of Si. Its own record has further notes."}, {"member": "(-1/-2)", "note": "It lies on the hexagonal site of C and the quasi-cubic site of Si. Its own record has further notes. HSE06's is 0.2 to 0.3, by where the extension begins. DD-r²SCAN's, HISS's and r²SCAN's rest on an extended curve. In HSE06 the range of the electron's barrier includes an extension from a point at which two orbitals seem to mix, which tends to be too high."}, {"member": "(-2/-3)", "note": "It lies on the hexagonal site of C and the quasi-cubic site of Si.", "HSE06": 0.0, "DD-r²SCAN": 0.02, "HISS": 0.01, "r²SCAN": 0.0}]}]}